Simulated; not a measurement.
{"formula": "Sn3O4", "space_group": "P2_1/c", "property": "band gap under pressure", "method": {"name": "r²SCAN+rVV10, from cells of slightly less and more volume with the shape and atoms relaxed, at 0 K", "program": "dft", "known_error": "In our tests of r²SCAN on nine mostly stiff crystals without moments, the gap's dE/d ln V was on average 1.0 eV from the measured one and its dE/dP 7 meV per GPa, though a soft crystal's error per GPa can be many times that."}, "notes": ["Its molecules, chains or layers are only weakly bound to one another, so the modulus, and any slope per GPa, is rough.", "The slopes leave out spin–orbit coupling, which can change them.", "The remaining notes are on the crystal's structure and ground state.", "The gap in r²SCAN+rVV10 is typically 20 to 30% too narrow, by our tests."], "caution": "Some of these results are doubtful; see the notes after them.", "values": {"gap_slope_with_pressure_meV_per_GPa": -176, "gap_slope_with_log_volume_eV": 5.93, "least_direct_gap_slope_with_log_volume_eV": null, "hydrostatic_bulk_modulus_GPa": 33.8}, "structure": {"cell": {"a": 8.142, "b": 4.843, "c": 5.751, "beta": 94.85}, "sites": [["Sn", "2a", 0, 0, 0], ["Sn", "4e", 0.3263, 0.0018, 0.7091], ["O", "4e", 0.0966, 0.1976, 0.7246], ["O", "4e", 0.2313, 0.6803, 0.5027]], "relaxed_in": "r²SCAN+rVV10", "starting_structure": "a calculated one from the Materials Cloud three-dimensional crystals database, as copied in the data set Massive Atomic Diversity"}, "ground_state": {"method": "r²SCAN+rVV10", "program": "dft", "energy_above_hull_meV_per_atom": 25, "band_gap_eV": 2.08, "band_gap_with_spin_orbit_eV": 2.07, "magnetic_order": "none"}, "notes_on_the_results": {"notes": ["With 2% less and more volume (steps of 0.02 in ln V), and the shape and atoms relaxed, the pressure changes by +0.77 and −0.58 GPa, which is a bulk modulus of 33.8 GPa. Each 1% of volume changes a by 0.72%, b by 0.24% and c by 0.06%, and the angles too.", "The r²SCAN+rVV10 gap changes by −118 meV when squeezed and by +119 meV when stretched, so dE/d ln V is 5.93 eV and dE/dP is −175.6 meV per GPa.", "The least direct gap changes by +54 meV when squeezed and by −21 meV when stretched. Those make no single slope. The squeezed side alone gives a dE/d ln V of −2.70 eV and the stretched side −1.04, and neither counts as a result."]}, "run_times": {"this_property": ["r²SCAN+rVV10 relaxation in a fixed cell, 9 runs (14 atoms, 160 k-points): from 10 s (1 step) to 99 s (6 steps) on 16 vCPUs (AMD EPYC), summing to 4.6 min.", "r²SCAN+rVV10 single point with band energies, 3 runs (14 atoms, bands at 48 k-points): from 5 s (48 k-points) to 5 s (36 k-points) on 16 vCPUs (AMD EPYC), summing to 15 s.", "Together these used 77 vCPU-minutes."]}}